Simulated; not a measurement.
{"formula": "InNbO3", "space_group": "R-3", "property": "infrared spectrum", "method": {"name": "r²SCAN, from the harmonic vibrations at Γ and the Born charges", "program": "dft", "known_error": "In our tests of r²SCAN on 200 measured infrared and Raman lines of 41 crystals, half of the frequencies were within 1.6% and nine in ten within 7%, soft ones worst, but no intensity was compared with a measurement."}, "notes": ["By symmetry, the optical modes are 5Ag + 5Eg, seen in Raman spectra alone; and 4Au + 4Eu, seen in infrared spectra alone.", "Only a few kinds of bond are examined in naming a mode's motion, so it may also stretch others.", "The lines are at their harmonic, transverse frequencies. Stability away from Γ wasn't calculated. Intensities are areas, averaged over directions and for a mole of the formula as it's written. A relative one has the largest as 100, and is null where symmetry forbids the line. Brackets give the direction of the field that is absorbed. Only the main shares of the kinetic energy are given.", "The remaining notes are on the crystal's structure and ground state.", "The gap of an oxide of Zn, Cd, In or tetravalent Sn in r²SCAN is often half the real one."], "caution": "Some of these results are doubtful; see the notes after them.", "values": {"infrared_active_lines": 8, "strongest_line_cm-1": 536, "its_intensity_km_per_mol": 2253, "total_intensity_km_per_mol": 6396, "highest_polar_longitudinal_frequency_cm-1": 770, "lines": [{"frequency_cm-1": 58, "symmetry": "Eg", "relative_intensity": null, "raman_active": true, "kinetic_energy": "In 99%"}, {"frequency_cm-1": 77, "symmetry": "Eu (⊥ c)", "relative_intensity": 8, "raman_active": false, "kinetic_energy": "In 55%, Nb 26%, O 20%"}, {"frequency_cm-1": 107, "symmetry": "Ag", "relative_intensity": null, "raman_active": true, "kinetic_energy": "In 86%"}, {"frequency_cm-1": 107, "symmetry": "Au (∥ c)", "relative_intensity": 5, "raman_active": false, "kinetic_energy": "In 55%, Nb 24%, O 21%"}, {"frequency_cm-1": 119, "symmetry": "Ag", "relative_intensity": null, "raman_active": true, "kinetic_energy": "Nb 85%"}, {"frequency_cm-1": 183, "symmetry": "Eg", "relative_intensity": null, "raman_active": true, "kinetic_energy": "O 94%"}, {"frequency_cm-1": 223, "symmetry": "Au (∥ c)", "relative_intensity": 4, "raman_active": false, "kinetic_energy": "O 96%"}, {"frequency_cm-1": 251, "symmetry": "Eu (⊥ c)", "relative_intensity": 94, "raman_active": false, "kinetic_energy": "O 72%, Nb 28%", "motion": "stretches Nb–O"}, {"frequency_cm-1": 259, "symmetry": "Ag", "relative_intensity": null, "raman_active": true, "kinetic_energy": "O 100%"}, {"frequency_cm-1": 294, "symmetry": "Eg", "relative_intensity": null, "raman_active": true, "kinetic_energy": "Nb 78%, O 21%"}, {"frequency_cm-1": 364, "symmetry": "Eu (⊥ c)", "relative_intensity": 29, "raman_active": false, "kinetic_energy": "O 99%"}, {"frequency_cm-1": 457, "symmetry": "Ag", "relative_intensity": null, "raman_active": true, "kinetic_energy": "O 99%", "motion": "stretches Nb–O"}, {"frequency_cm-1": 487, "symmetry": "Eg", "relative_intensity": null, "raman_active": true, "kinetic_energy": "O 97%", "motion": "stretches Nb–O"}, {"frequency_cm-1": 525, "symmetry": "Au (∥ c)", "relative_intensity": 39, "raman_active": false, "kinetic_energy": "O 66%, Nb 33%", "motion": "stretches Nb–O"}, {"frequency_cm-1": 536, "symmetry": "Eu (⊥ c)", "relative_intensity": 100, "raman_active": false, "kinetic_energy": "O 91%", "motion": "stretches Nb–O"}, {"frequency_cm-1": 623, "symmetry": "Eg", "relative_intensity": null, "raman_active": true, "kinetic_energy": "O 87%", "motion": "stretches Nb–O"}, {"frequency_cm-1": 682, "symmetry": "Ag", "relative_intensity": null, "raman_active": true, "kinetic_energy": "O 99%", "motion": "stretches Nb–O"}, {"frequency_cm-1": 757, "symmetry": "Au (∥ c)", "relative_intensity": 5, "raman_active": false, "kinetic_energy": "O 98%", "motion": "stretches Nb–O"}]}, "structure": {"cell": {"a": 5.294, "c": 21.86}, "sites": [["In", "6c", 0, 0, 0.1156], ["Nb", "6c", 0, 0, 0.3419], ["O", "18f", 0.003, 0.375, 0.95]], "relaxed_in": "r²SCAN", "starting_structure": "a calculated one from the Open Quantum Materials Database"}, "ground_state": {"method": "r²SCAN", "program": "dft", "energy_above_hull_meV_per_atom": 61, "magnetic_order": "none"}, "notes_on_the_results": {"notes": ["The second strongest line, at 251 cm⁻¹, is 94% as strong as the strongest, so a small error could make them change places.", "The Born charges, as means over directions and each element's atoms, are 1.95 for In, 6.10 for Nb and −2.69 for O. A line's dipole needn't follow from the mean Born charges, since their principal values run from 3.62 to 7.35 for Nb and from −4.04 to −0.77 for O.", "The remaining notes are on the crystal's structure and ground state.", "The crystal's relaxation moved far from the starting structure."]}, "run_times": {"this_property": ["r²SCAN DFPT Γ-point phonons, permittivity and Born charges with their ground state (10 atoms, 81 k-points, further k-points of its own for the field's response): 44 s on 16 vCPUs (AMD EPYC)."]}}